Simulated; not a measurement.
{"material": "amorphous Al₆₅Si₃₅ oxynitride with 43% N", "family": "silicate glasses and oxynitrides", "design": {"base": "Si", "second": "Al", "second_percent": 65, "third": null, "third_percent": 0, "fourth": null, "fourth_percent": 0, "nitrogen": 43}, "nominal_atomic_percent": {"Al": 27.33, "N": 24.92, "O": 33.04, "Si": 14.71}, "method": "One cell of this glass, which learned potentials quenched from the melt and DFT then relaxed. One cell's values scatter about the glass's. Springs kept the hot anions from pairing. So fast a quench leaves more disorder than a real glass has, and the composition may really crystallise or unmix. VASP then calculated the cells in r²SCAN+rVV10 at one k-point, without spin. A cell counts as relaxed if no force is over 0.15 eV/Å. A learned potential proposes how the ions follow a strain or a field, and directions in which it slides are pinned. That can leave one cell's modulus a fifth too high. The moduli are Voigt's averages, an upper bound. Neighbours are counted within 1.32 times the cation's usual distance to its three nearest anions, and their means are over the cations. The mean bond length averages each kind of bond's median. The formation energy is from the elements' crystals and molecules, whose runs had their own cutoff and k-meshes, with no correction. The electrons' responses are plain r²SCAN's. The spectrum is of independent electrons on a finer mesh, with the empty bands raised by HSE06's shift. Tauc's line is fitted where α is 30,000 to 200,000 per cm, and no gap is given where it ends well below the cells' lowest transitions. The index is at 633 nm, from ε∞ in a finite field, with that spectrum's dispersion.", "check_against_measurements": {"summary": "Against measurements on dense films and bulk glasses of oxides and oxynitrides, this method's mean error, and its root-mean-square error in a change, were: density 1% low and 5% (45 cases); Young's modulus 18% low and 21% (29 cases); index 1% high and 3% (34 cases); dielectric constant κ 3% low and 37% (76 cases); Tauc gap 13% low and 23% (31 cases, and 1 with no value). Over amorphous materials of all sorts, they were 1% high and 2% for 50 bond lengths, and 1% high and 13% for 53 coordination numbers. No formation energy or thermal conductivity was compared.", "properties": {"density": {"bar": "met", "least_change_taken_as_resolved": "12%"}, "Young's modulus": {"bar": "missed, with an error in a change of 21% (23% among films), against a bar of 11% and 64% for predicting no change", "least_change_taken_as_resolved": "26%"}, "refractive index": {"bar": "missed, with an error in a change of 4.1% among films, against a bar of 3.5% and 19% for predicting no change", "least_change_taken_as_resolved": "7%"}, "dielectric constant κ": {"bar": "missed, with an error in a change of 37% (45% among films), against a bar of 15% and 90% for predicting no change", "least_change_taken_as_resolved": "57%"}, "Tauc gap": {"bar": "missed, with an error in a change of 23%, against a bar of 9% and 39% for predicting no change", "least_change_taken_as_resolved": "26%"}, "mean bond length": {"bar": "missed, with an error in a change of 2.7% among films, against a bar of 2% and 22% for predicting no change", "least_change_taken_as_resolved": "4%"}, "mean coordination number": {"bar": "missed, with an error in a change of 13% (15% among films), against a bar of 10% and 69% for predicting no change", "least_change_taken_as_resolved": "17%"}}}, "atoms_in_the_cell": {"Al": 27, "N": 25, "O": 33, "Si": 15}, "density_g_per_cm3": 3.042, "youngs_modulus_gpa": 180.001, "mean_coordination": 4.262, "mean_bond_length_angstrom": 1.805, "formation_energy_ev_per_atom": -2.224, "static_dielectric_constant": 8.726, "refractive_index": 1.83, "tauc_gap_ev": 4.804, "bulk_modulus_gpa": 124.936, "shear_modulus_gpa": 71.436, "electronic_dielectric_constant": 3.274, "hse06_gap_between_levels_at_gamma_ev": 4.477, "failures": [], "structure_from_the_learned_potential": {"cubic_cell_side_angstrom": 10.343, "positions_angstrom": {"Al": [[9.978, 1.609, 4.945], [4.317, 6.45, 8.82], [8.861, 0.852, 2.015], [6.431, 8.637, 7.334], [7.174, 2.451, 5.971], [2.251, 10.22, 2.151], [2.671, 2.881, 6.583], [2.993, 1.717, 9.489], [6.813, 9.137, 0.277], [4.682, 0.7, 6.919], [0.672, 8.784, 5.145], [6.237, 1.795, 9.218], [3.161, 5.528, 6.143], [8.238, 9.817, 5.297], [8.675, 9.678, 8.184], [5.768, 3.919, 7.445], [0.593, 1.7, 7.871], [1.713, 6.766, 3.358], [4.58, 3.161, 4.848], [9.214, 6.292, 3.513], [3.218, 9.48, 9.574], [6.233, 3.117, 2.669], [9.075, 6.979, 6.716], [9.74, 7.127, 9.852], [7.29, 4.899, 4.876], [3.588, 8.208, 5.881], [8.911, 4.492, 7.767]], "N": [[3.132, 6.945, 7.354], [3.687, 7.815, 10.324], [4.636, 2.585, 10.127], [8.312, 9.426, 1.982], [1.185, 1.608, 6.05], [3.224, 6.694, 4.618], [6.348, 3.188, 4.494], [6.023, 1.894, 7.395], [8.159, 8.676, 6.72], [5.803, 4.93, 9.008], [3.305, 0.432, 0.681], [4.23, 4.105, 6.495], [8.355, 4.678, 3.2], [9.591, 8.957, 9.541], [3.505, 5.211, 10.024], [3.755, 1.599, 5.598], [1.133, 6.658, 9.377], [0.583, 9.783, 1.434], [5.66, 9.012, 1.793], [8.544, 6.218, 8.562], [2.346, 9.389, 5.425], [6.772, 7.088, 0.209], [5.978, 4.548, 1.427], [7.462, 4.164, 6.693], [0.143, 7.858, 3.549]], "O": [[9.73, 3.347, 5.284], [0.531, 5.473, 4.062], [7.325, 7.065, 2.759], [6.942, 9.508, 8.833], [8.457, 6.389, 5.149], [9.636, 7.111, 1.285], [1.954, 9.054, 8.476], [2.997, 8.624, 2.537], [3.966, 4.305, 3.603], [10.101, 5.358, 6.761], [0.446, 7.771, 6.726], [6.921, 9.267, 4.316], [5.015, 1.85, 2.443], [9.313, 1.163, 0.261], [7.573, 2.853, 9.594], [5.827, 5.942, 4.648], [4.794, 6.634, 2.308], [9.909, 10.079, 4.776], [5.002, 9.264, 6.504], [9.81, 1.997, 3.08], [9.407, 0.833, 7.843], [5.886, 7.139, 8.025], [8.212, 1.221, 5.396], [7.7, 2.252, 2.065], [2.209, 2.673, 8.245], [1.85, 4.341, 5.892], [9.907, 3.233, 8.664], [1.183, 0.917, 9.475], [9.586, 3.635, 0.941], [6.151, 0.614, 0.241], [2.086, 0.916, 3.514], [3.906, 0.429, 8.509], [1.974, 6.247, 1.729]], "Si": [[0.109, 10.238, 10.197], [4.906, 4.296, 0.043], [2.351, 0.708, 5.105], [6.435, 6.186, 1.62], [1.608, 7.568, 7.992], [4.24, 8.121, 1.631], [6.907, 6.259, 9.076], [0.322, 4.605, 5.422], [9.096, 2.737, 10.015], [4.478, 5.824, 3.806], [9.903, 8.543, 2.053], [6.961, 8.725, 2.835], [4.786, 1.264, 0.991], [2.387, 6.361, 0.193], [8.95, 3.352, 2.447]]}}, "structure_relaxed_by_dft": {"cubic_cell_side_angstrom": 10.344, "positions_angstrom": {"Al": [[9.976, 1.614, 4.95], [4.319, 6.417, 8.809], [8.876, 0.849, 2.018], [6.427, 8.633, 7.334], [7.179, 2.464, 5.976], [2.252, 10.214, 2.152], [2.672, 2.884, 6.576], [2.986, 1.708, 9.493], [6.806, 9.133, 0.28], [4.68, 0.704, 6.922], [0.666, 8.793, 5.147], [6.231, 1.796, 9.221], [3.154, 5.525, 6.142], [8.233, 9.829, 5.296], [8.675, 9.677, 8.189], [5.766, 3.925, 7.445], [0.607, 1.706, 7.87], [1.713, 6.772, 3.348], [4.588, 3.164, 4.848], [9.212, 6.305, 3.497], [3.223, 9.474, 9.578], [6.243, 3.114, 2.664], [9.073, 6.98, 6.712], [9.741, 7.127, 9.854], [7.297, 4.904, 4.873], [3.585, 8.214, 5.878], [8.914, 4.496, 7.765]], "N": [[3.135, 6.947, 7.348], [3.683, 7.802, 10.329], [4.638, 2.577, 10.131], [8.312, 9.428, 1.989], [1.186, 1.607, 6.05], [3.22, 6.703, 4.62], [6.36, 3.191, 4.489], [6.02, 1.907, 7.399], [8.16, 8.675, 6.717], [5.791, 4.938, 9.011], [3.308, 0.423, 0.682], [4.228, 4.109, 6.494], [8.346, 4.697, 3.172], [9.594, 8.951, 9.543], [3.496, 5.198, 10.026], [3.76, 1.605, 5.593], [1.129, 6.645, 9.369], [0.58, 9.791, 1.436], [5.648, 9.015, 1.798], [8.546, 6.222, 8.568], [2.343, 9.395, 5.421], [6.768, 7.084, 0.225], [5.969, 4.545, 1.432], [7.461, 4.179, 6.695], [0.141, 7.865, 3.548]], "O": [[9.727, 3.351, 5.279], [0.534, 5.481, 4.057], [7.333, 7.082, 2.774], [6.946, 9.488, 8.837], [8.467, 6.388, 5.141], [9.633, 7.11, 1.29], [1.948, 9.048, 8.494], [2.984, 8.611, 2.534], [3.954, 4.306, 3.616], [10.102, 5.366, 6.76], [0.449, 7.772, 6.721], [6.91, 9.287, 4.321], [5.027, 1.849, 2.44], [9.323, 1.161, 0.261], [7.572, 2.849, 9.599], [5.831, 5.945, 4.645], [4.799, 6.637, 2.32], [9.907, 10.088, 4.769], [4.997, 9.266, 6.507], [9.823, 2.004, 3.083], [9.427, 0.826, 7.866], [5.885, 7.139, 8.037], [8.217, 1.228, 5.42], [7.714, 2.254, 2.068], [2.219, 2.669, 8.241], [1.845, 4.341, 5.888], [9.908, 3.234, 8.658], [1.196, 0.925, 9.485], [9.595, 3.632, 0.932], [6.154, 0.605, 0.238], [2.095, 0.921, 3.507], [3.912, 0.42, 8.513], [1.972, 6.241, 1.726]], "Si": [[0.116, 10.234, 10.189], [4.898, 4.292, 0.051], [2.354, 0.715, 5.1], [6.453, 6.175, 1.638], [1.61, 7.562, 7.992], [4.236, 8.114, 1.626], [6.91, 6.259, 9.092], [0.318, 4.612, 5.417], [9.099, 2.73, 10.01], [4.471, 5.828, 3.814], [9.902, 8.549, 2.056], [6.951, 8.739, 2.84], [4.786, 1.251, 0.995], [2.378, 6.347, 0.185], [8.964, 3.36, 2.445]]}}, "run_times": ["melt and quench on the learned potential PET-MAD-S 1.6 (with VASP's single points, to correct its pressure), 6 runs (100 to 102 atoms): 5,407 to 6,507 s each on 4 vCPUs (AMD EPYC).", "r²SCAN+rVV10 relaxation in VASP, 6 runs (100 to 102 atoms): 181 to 399 s each on 16 vCPUs (AMD EPYC, Intel Xeon).", "r²SCAN response to a field in VASP, 4 runs (100 to 102 atoms): 457 to 1,003 s each on 16 vCPUs (AMD EPYC).", "r²SCAN+rVV10 force constants in VASP, 4 runs (100 to 102 atoms): 501 to 698 s each on 16 vCPUs (AMD EPYC).", "r²SCAN+rVV10 elastic constants in VASP, 6 runs (100 to 102 atoms): 478 to 1,002 s each on 16 vCPUs (AMD EPYC, Intel Xeon).", "HSE06 levels in VASP, 4 runs (100 to 102 atoms): 101 to 230 s each on 16 vCPUs (AMD EPYC, Intel Xeon).", "r²SCAN optical spectrum in VASP, 4 runs (100 to 102 atoms): 295 to 369 s each on 16 vCPUs (AMD EPYC, Intel Xeon)."]}